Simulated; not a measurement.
{"material": "amorphous Mo₃₈Si₃₁W₁₈Ni₁₃", "nominal_atomic_percent": {"Mo": 38.0, "Ni": 13.0, "Si": 31.0, "W": 18.0}, "how_its_cells_were_made": "The learned potential PET-MAD-S 1.6 cooled 6 melts of about 100 atoms (starting temperature 2500 to 2900 K) at 27 to 32 K/ps, with its pressure corrected to DFT's, to 45% of their starting temperature, and then to 300 K in a few ps. VASP, in r²SCAN at one k-point, without spin, then relaxed each glass's atoms and volume at 0 K. So fast a quench leaves more disorder than a real glass has, and the composition may really crystallise or unmix.", "cell": "Number 6 of 6. One cell's values scatter about the glass's.", "atoms_in_the_cell": {"Mo": 38, "Ni": 13, "Si": 31, "W": 18}, "structure": {"method": "A learned potential's quench, relaxed in r²SCAN by VASP.", "cubic_cell_side_angstrom": 11.244, "positions_angstrom": {"Mo": [[5.09, 3.66, 0.12], [2.68, 9.98, 7.99], [11.2, 4.98, 9.18], [9.13, 9.3, 8.75], [0.31, 6.31, 4.21], [2.92, 1.94, 3.72], [4.24, 5.85, 9.32], [7.92, 6.16, 6.7], [2.29, 2.46, 6.26], [4.22, 6.09, 1.11], [6.55, 7.52, 8.62], [0.56, 0.64, 4.14], [4.76, 3.65, 4.99], [4.97, 8.54, 2.64], [7.18, 9.74, 1.56], [9.99, 9.34, 0.43], [3.43, 1.42, 1.17], [7.24, 3.24, 6.62], [2.39, 7.65, 3.12], [9.07, 5.63, 0.21], [5.17, 11.21, 3.16], [2.62, 10.31, 2.66], [7.84, 3.27, 0.84], [10.38, 6.92, 7.03], [9.48, 4.69, 4.91], [1.82, 6.86, 8.15], [8.94, 2.56, 9.17], [7.16, 4.44, 9.07], [0.39, 0.27, 1.36], [10.2, 10.06, 6.03], [6.66, 6.8, 1.75], [5.23, 1.13, 5.44], [7.88, 0.24, 6.41], [10.49, 2.75, 11.2], [5.73, 9.95, 7.75], [4.79, 0.23, 9.7], [7.36, 2.49, 4.2], [9.78, 2.09, 2.67]], "Ni": [[3.43, 4.99, 6.74], [2.51, 6.84, 5.57], [7.67, 0.34, 9.02], [6.02, 1.03, 0.71], [8.43, 9.65, 4.11], [3.24, 8.5, 0.8], [5.96, 4.49, 2.66], [3.54, 4.04, 2.44], [0.03, 6.97, 1.49], [0.49, 3.31, 4.34], [7.97, 8.75, 6.49], [7.38, 7.13, 4.25], [2.43, 1.35, 8.86]], "Si": [[6.35, 5.84, 10.8], [0.91, 0.32, 6.88], [6.02, 7.68, 5.97], [1.78, 5.41, 2.09], [6.17, 1.33, 7.79], [8.11, 4.99, 2.71], [7.08, 9.98, 10.26], [9.5, 4.31, 7.43], [6.59, 2.11, 10.09], [4.0, 7.72, 7.36], [4.69, 10.41, 0.84], [3.92, 0.74, 7.41], [5.31, 2.41, 2.59], [1.43, 1.67, 10.8], [0.35, 8.99, 8.04], [6.39, 10.01, 5.06], [9.55, 7.77, 4.88], [2.25, 4.16, 8.41], [9.46, 10.71, 2.37], [8.08, 7.89, 11.0], [3.31, 8.33, 9.64], [9.15, 0.57, 4.44], [2.86, 11.2, 5.18], [5.59, 5.17, 7.15], [1.08, 8.9, 0.93], [7.5, 0.93, 2.31], [2.44, 4.68, 4.55], [0.27, 4.98, 0.28], [9.77, 0.43, 8.03], [6.84, 4.97, 4.77], [8.85, 6.44, 9.04]], "W": [[5.45, 8.24, 10.89], [10.46, 4.59, 2.43], [2.0, 6.61, 10.91], [10.18, 2.2, 6.07], [0.68, 4.78, 6.49], [2.57, 3.91, 10.9], [1.37, 9.16, 5.53], [4.05, 9.01, 5.2], [0.19, 10.99, 9.72], [0.2, 2.45, 8.42], [4.69, 6.31, 4.06], [9.02, 7.68, 2.34], [4.6, 3.13, 8.45], [10.87, 7.52, 10.07], [2.52, 10.57, 10.8], [11.2, 9.11, 3.26], [1.2, 2.84, 1.9], [8.78, 0.61, 0.13]]}}, "density": {"method": "The volume that VASP's r²SCAN gave after the learned potential's quench.", "known_error": "Against 31 measured amorphous metals it was 3% high on average, and its root-mean-square error in a change was 9%.", "g_per_cm3": 10.0}, "resistivity": {"method": "Calculated by the Kubo–Greenwood formula, in r²SCAN without spin, by our plane-wave PAW DFT code, at 500 eV on a shifted 3×3×3 mesh. The formula's delta function is broadened to a half-width of 0.1 eV at 1/e of its height. The conductivity is averaged over the axes. The structure is VASP's relaxed one, with no thermal motion, so the temperature enters only by the Fermi function. Spin–orbit coupling, localisation beyond the cell, and a real sample's impurities, voids and surfaces are left out.", "known_error": "It narrowly missed our bar on 93 measured amorphous metals with under 40% of Mn, Fe and Co. It was about 10% low on average, and the root-mean-square error of the logarithm was 26% (32% among films), against 53% for one constant. By a split made afterwards, the 71 that are based on transition metals give 21% against 28%, with 83% of clearly different pairs in the right order, where our bar is 85%. All ten that measure over 300 µΩ cm came out at 0.4 to 0.7 of that. Only one of the 93 held nitrogen, and none was a boride or phosphide of an early transition metal.", "cautions": ["Some of these results are doubtful; see the notes after them."], "at_300_k_microohm_cm": 191.0, "at_other_broadenings_microohm_cm": {"0.05 eV": 215.0, "0.2 eV": 180.0, "0.4 eV": 171.0}, "notes_on_the_results": {"cautions": ["In this cell, the program found no broadening at which the conductivity is level at 300 K.", "Among the checked alloys that were calculated at 100 to 200 µΩ cm, one constant did as well as this method (22%), so a small difference from another such alloy may not be real."]}}, "density_of_states": {"method": "Our sums over the same levels, in r²SCAN without spin, by our plane-wave PAW DFT code, each broadened by exp(−x²/s²) with s = 0.15 eV, and counting both spins.", "known_error": "It wasn't checked against measurements. A measured Sommerfeld coefficient is larger than the bare one, by the electrons' coupling to vibrations and spins.", "at_the_fermi_level_per_ev_and_atom": 0.54}, "run_times": ["r²SCAN ground state and Kubo–Greenwood sums in our DFT code (100 atoms): 196 s on 16 vCPUs (AMD EPYC)."]}